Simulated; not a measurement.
{"formula": "NaCa2ReN4", "space_group": "Pmn2_1", "property": "effective masses", "method": {"name": "r²SCAN without spin–orbit coupling or phonons, as the bare bands' conductivity masses, averaged over each edge's carriers at 300 K", "program": "The DFT code and BoltzTraP2 26.3.1", "known_error": "We have no test on bands as narrow as its holes', whose masses depend strongly on the functional, and whose real carriers often hop as small polarons, while in our tests the electrons' masses of 12 semiconductors were 8% off HSE06's."}, "notes": ["A carrier's mass is the harmonic mean over directions.", "The distance to the next band is the least at one k-point, among the states within 0.1 eV of the edge.", "Spin–orbit coupling on its heavy atoms can change the masses markedly.", "Coordinates of k are in the reciprocal axes of the conventional cell.", "The remaining notes are on the crystal's structure and ground state.", "The gap in r²SCAN is typically 20 to 30% too narrow, by our tests."], "values": {"electron_mass_mₑ": 2.4, "electron_masses_by_direction_mₑ": {"along b": 1.7, "along c": 2.2, "along a": 5.1}, "electron_density_of_states_mass_mₑ": 6.0, "effective_density_of_conduction_states_at_300_K_per_cm3": 3.6e+20, "conduction_bottom_at": "zone-boundary point k = (0.5, 0.5, 0.5)", "distance_to_the_next_conduction_band_eV": 0.0, "hole_mass_mₑ": 5.6, "hole_masses_by_direction_mₑ": {"along a": 4.7, "along c": 4.7, "along b": 9.5}, "hole_density_of_states_mass_mₑ": 11, "effective_density_of_valence_states_at_300_K_per_cm3": 9.3e+20, "valence_top_at": "zone-boundary point k = (0.5, 0, 0.5)", "distance_to_the_next_valence_band_eV": 0.0}, "structure": {"cell": {"a": 7.893, "b": 6.257, "c": 5.289}, "sites": [["Na", "2a", 0, 0.1695, 0], ["Ca", "4b", 0.2433, 0.3109, 0.4998], ["Re", "2a", 0, 0.8206, 0.4574], ["N", "2a", 0, 0.1015, 0.5473], ["N", "2a", 0, 0.8157, 0.1192], ["N", "4b", 0.1964, 0.6842, 0.5486]], "relaxed_in": "r²SCAN", "starting_structure": "a calculated one from the Alexandria database"}, "ground_state": {"method": "r²SCAN", "program": "dft", "energy_above_hull_meV_per_atom": 0, "magnetic_order": "none"}, "notes_on_the_results": {"notes": ["Two bands meet at the conduction bottom, to within 5 meV.", "Two bands meet at the valence top, to within 5 meV."]}, "run_times": {"this_property": ["r²SCAN single point with band energies, 3 runs (16 atoms, 36 k-points): from 14 s (bands at 2 k-points) to 40 s (bands at 45 k-points) on 4 vCPUs (Intel Xeon), summing to 89 s.", "r²SCAN single point with band energies, 4 runs (16 atoms, 36 k-points): from 21 s (bands at 275 k-points) to 33 s (bands at 320 k-points) on 16 vCPUs, summing to 1.8 min.", "BoltzTraP2, band interpolation and Boltzmann transport (16 atoms, 10 bands, 562 irreducible k-points): 17 s on 4 vCPUs (AMD EPYC).", "Together these used 36 vCPU-minutes."]}}